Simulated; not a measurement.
{"title": "Mo dissolved in IrO₂", "series": ["Guests in IrO₂, between the sites", "Guests in IrO₂, on the Ir site", "Mo in conducting borides, oxides and phosphides, between the sites", "Mo in conducting borides, oxides and phosphides, on a metal's site"], "method": "Plane-wave PAW DFT in our DFT code, in a neutral periodic cell of the ideal crystal, of fixed size, at 0 K, with no zero-point energy or spin–orbit coupling. The learned potential PET-MAD-S 1.6 proposed starting structures, and gives none of the values. r²SCAN relaxed them with quicker settings: a 2×2×2 k-mesh, a smearing of 0.2 eV, coarser grids, larger cores for a host's late metals, and plane waves that fade out around 390 eV. r²SCAN's energies are single points at those structures, on a 5×5×5 mesh (interpolated from a coarser one) with that cutoff at 570 eV and a search for lower electronic and magnetic states, and are extrapolated from a smearing of 0.1 eV to none. PBEsol, RPBE and optB86b-vdW gave single points on the coarse mesh, with spin only where r²SCAN has moments and with those structures stretched to each one's own lattice, and take r²SCAN's correction for the mesh. As a second code, VASP repeated r²SCAN's single points on the coarse mesh, at 600 eV and with its own PAW datasets, and takes the same correction. It's left out where its run seems to have lost the guest's moment, or didn't converge.", "definitions": "A solution energy is that of putting one guest atom in the crystal, and is positive where that costs energy. The guest comes from body-centred cubic Mo. A removed host atom goes to a reservoir at either of two limits. Each is where the host meets that pure element (face-centred cubic Ir; O₂ gas) or, if that comes first, where the other element's vacancies cost nothing. Each method has its own limits, which are named as in r²SCAN. These are outer bounds, which ignore antisites, the host's other compounds and any that the guest would form. A relaxation volume is by how much the defect would swell the crystal at a fixed shape (which the bulk modulus also assumes), from the cell's pressure. The strain energy is roughly what that swelling would take off the solution energy, and hasn't been taken off. A route's highest saddle includes the making of any vacancy, and so is its activation energy in equilibrium, along its easiest direction. Routes and sites that aren't listed aren't compared, and may be lower.", "known_errors": "These solution energies haven't been checked against measurements. Interstitials' barriers in compounds haven't been checked against measurements. In compounds, activation energies were on average 51% off the measured ones, and 9 of 10 were too high. That misses our mark for the values. In tests, a final mesh 1.6 times as dense moved 9 solution energies by 0.03 eV on average (0.9% of their size, and 0.06 eV at most). Cells of twice the size moved 15 solution energies by 0.05 eV on average (1.4% of their size, and 0.19 eV at most). VASP in our DFT code's place moved 9 solution energies by 0.01 eV on average (0.3% of their size, and 0.03 eV at most).", "doubts": ["Some of these results are doubtful; see the notes after them."], "host": {"name": "IrO₂", "structure": "rutile", "space_group": "P4_2/mnm (136)", "r²SCAN lattice constants, Å": [4.488, 4.488, 3.161], "r²SCAN bulk modulus, GPa": 305, "supercell": "144 sites, at least 12.69 Å from their images", "formation energy, eV per atom": {"r²SCAN": -0.95, "PBEsol": -0.88, "RPBE": -0.61, "optB86b-vdW": -0.95, "r²SCAN in VASP": -0.96}, "r²SCAN mean Bader charges, e": {"Ir": 1.86, "O": -0.93}, "r²SCAN chemical potentials, in eV from the pure elements'": {"Ir-rich": {"Ir": 0.0, "O": -1.43}, "O-rich": {"Ir": -2.86, "O": 0.0}}}, "sites": {"on the Ir site": {"solution energy, eV": {"against pure Ir": {"r²SCAN": -3.39, "PBEsol": -3.01, "RPBE": -3.17, "optB86b-vdW": -3.14}, "Ir-rich": {"r²SCAN": -3.39, "PBEsol": -3.01, "RPBE": -3.17, "optB86b-vdW": -3.14}, "O-rich": {"r²SCAN": -6.25, "PBEsol": -5.66, "RPBE": -4.99, "optB86b-vdW": -5.97}}, "agreement": "r²SCAN, PBEsol, RPBE and optB86b-vdW put its value against pure Ir from -3.39 to -3.01 eV, a spread of 11% of r²SCAN's value.", "in r²SCAN": {"guest's nearest atoms' distances, Å": {"O": [1.95, 1.95, 1.98, 1.98, 1.98, 1.98]}, "guest's Bader charge, e": 2.51, "guest's Bader volume, Å³": 9.8, "guest's moment, μB": 0.99, "relaxation volume, Å³": 2.0, "those distances in the perfect crystal, Å": {"O": [1.96, 1.96, 1.99, 1.99, 1.99, 1.99]}, "guest's distance from the site, Å": 0.0, "largest move of a host atom, Å": 0.02, "strain energy of the fixed cell, eV": 0.0, "atoms around the guest (x y z from it, Å)": "O 1.38 1.38 0.00; O -1.38 -1.38 0.00; O 0.86 -0.86 -1.56; O -0.86 0.86 -1.56; O 0.86 -0.86 1.56; O -0.86 0.86 1.56; Ir 0.00 0.00 -3.17; Ir 0.00 0.00 3.17; O 3.11 -1.39 0.00; O -3.11 1.39 0.00; O 1.39 -3.11 0.00; O -1.39 3.11 0.00"}}, "added, as an interstitial": {"solution energy, eV": {"r²SCAN": 2.06, "PBEsol": 2.59, "RPBE": 2.5, "optB86b-vdW": 2.4, "r²SCAN in VASP": 2.05}, "agreement": "r²SCAN, PBEsol, RPBE and optB86b-vdW put it from 2.06 to 2.59 eV, a spread of 26% of r²SCAN's value.", "in r²SCAN": {"form": "The guest lies off the sites, 1.63 Å from the nearest.", "guest's nearest atoms' distances, Å": {"O": [2.02, 2.02, 2.15, 2.16, 2.16, 2.16], "Ir": [2.48, 2.48]}, "guest's Bader charge, e": 1.94, "guest's Bader volume, Å³": 9.8, "guest's moment, μB": 0.78, "relaxation volume, Å³": 12.9, "atoms around the guest (x y z from it, Å)": "O -1.19 -1.64 0.00; O 1.19 1.64 0.00; O 1.31 -0.75 -1.54; O 1.31 -0.75 1.54; O -1.31 0.74 -1.54; O -1.31 0.74 1.54; Ir 2.48 0.01 0.00; Ir -2.48 -0.02 0.00; Ir 0.05 2.29 -1.59; Ir 0.05 2.29 1.59; Ir -0.05 -2.29 -1.59; Ir -0.05 -2.29 1.59; O -0.84 3.11 0.00; O 0.84 -3.11 0.00", "strain energy of the fixed cell, eV": 0.1}}}, "compared": {"Ir-rich": {"lowest of these sites": {"r²SCAN": "Ir site", "PBEsol": "Ir site", "RPBE": "Ir site", "optB86b-vdW": "Ir site"}, "each route's highest saddle over the guest on its lowest site, eV": {"as an interstitial": {"r²SCAN": 5.88, "PBEsol": 6.13, "RPBE": 6.02, "optB86b-vdW": 6.03}, "by Ir vacancies": {"r²SCAN": 7.93, "PBEsol": 6.79, "RPBE": 5.5, "optB86b-vdW": 6.76}}, "lowest of these routes": {"r²SCAN": "as an interstitial", "PBEsol": "as an interstitial", "RPBE": "by Ir vacancies", "optB86b-vdW": "as an interstitial"}}, "O-rich": {"lowest of these sites": {"r²SCAN": "Ir site", "PBEsol": "Ir site", "RPBE": "Ir site", "optB86b-vdW": "Ir site"}, "each route's highest saddle over the guest on its lowest site, or in a pair with a vacancy where that lies lower, eV": {"as an interstitial": {"r²SCAN": 9.3, "PBEsol": 10.05, "RPBE": 9.0, "optB86b-vdW": 10.17}, "by Ir vacancies": {"r²SCAN": 5.63, "PBEsol": 5.4, "RPBE": 4.83, "optB86b-vdW": 5.23}}, "such a pair's depth under the lowest site, with its vacancy paid for and with no clusters, eV": {"on Ir sites": {"r²SCAN": 0.56, "PBEsol": 1.27, "RPBE": 1.16, "optB86b-vdW": 1.31}}, "lowest of these routes": {"r²SCAN": "by Ir vacancies", "PBEsol": "by Ir vacancies", "RPBE": "by Ir vacancies", "optB86b-vdW": "by Ir vacancies"}}}, "notes_on_the_results": {"doubts": ["The route by Ir vacancies has doubts, which its own record lists."]}, "run_times": ["r²SCAN relaxation of the perfect supercell, in our DFT code (144 atoms): 59 s on 16 vCPUs (AMD EPYC).", "r²SCAN single points at the full cutoff, on the fine mesh with a search for lower electronic states, and on the coarse mesh, in our DFT code, 5 runs (144 to 145 atoms): 539 to 1,462 s each on 32 vCPUs (AMD EPYC).", "single points in PBEsol, RPBE, optB86b-vdW, in our DFT code, 2 runs (144 atoms): 159 to 2,075 s each on 8 vCPUs (AMD EPYC).", "relaxations of a reference crystal or molecule in each functional, in our DFT code, 8 runs (1 to 6 atoms): 8 to 46 s each on 8 vCPUs (AMD EPYC, Intel Xeon).", "a search for single sites' forms with the learned potential PET-MAD-S 1.6, which only proposes structures (144 atoms): 184 s on 4 vCPUs (AMD EPYC).", "r²SCAN relaxations of one site, in our DFT code (144 atoms): 366 s on 8 vCPUs (AMD EPYC).", "a search for forms and paths with the learned potential PET-MAD-S 1.6, which only proposes structures (145 atoms): 642 s on 8 vCPUs (AMD EPYC).", "a stretch of the search for the lowest path, which is many r²SCAN relaxations and elastic bands, in our DFT code, 4 runs (145 atoms): 2 to 5,046 s each on 16 vCPUs (AMD EPYC).", "single points in PBEsol, RPBE, optB86b-vdW, in our DFT code (145 atoms): 4,614 s on 16 vCPUs (Intel Xeon).", "single points in HSE06, in our DFT code (145 atoms): 595 s on one H100."]}